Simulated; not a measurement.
{"formula": "Cu2ZnSnS4", "space_group": "I-4", "property": "relaxed structure and ground state", "method": {"name": "r²SCAN+rVV10", "program": "dft", "spin_orbit_shift_from": {"band gap": "r²SCAN+rVV10+SOC", "formation energy": "r²SCAN+rVV10+SOC"}, "in_general": "The crystal is relaxed with density functional theory in a plane-wave PAW code, using r²SCAN+rVV10, with spin. That is r²SCAN, a meta-GGA functional, with the nonlocal rVV10 term for dispersion forces. DFT starts from a learned potential's guess (PET-MAD or PET-OMat) where that lies near the starting structure, and from the starting structure too where the guess goes far. A few collinear magnetic orders are tried wherever a moment survives, and the relaxation keeps the starting symmetry unless such an order lowers it. All this is at 0 K, for perfectly ordered crystals, without zero-point energy, spin–orbit coupling or a Hubbard U."}, "structure": {"cell": {"a": 5.391, "c": 10.778}, "sites": [["Cu", "2a", 0, 0, 0], ["Cu", "2c", 0, 0.5, 0.25], ["Zn", "2b", 0, 0, 0.5], ["Sn", "2d", 0, 0.5, 0.75], ["S", "8g", 0.2418, 0.265, 0.3793]], "relaxed_in": "r²SCAN+rVV10", "starting_structure": "a measured one from the Crystallography Open Database", "before_relaxation": {"space_group": "I-4", "cell": {"a": 5.434, "c": 10.85}, "sites": [["Cu", "2a", 0, 0, 0], ["Cu", "2c", 0, 0.5, 0.25], ["Zn", "2b", 0, 0, 0.5], ["Sn", "2d", 0, 0.5, 0.75], ["S", "8g", 0.2434, 0.2562, 0.3782]]}}, "values": {"volume_Å3_per_atom": 19.57, "density_g_per_cm3": 4.66, "formation_energy_eV_per_atom": -0.575, "cohesive_energy_eV_per_atom": 3.79, "band_gap_eV": 0.48, "least_direct_gap_eV": 0.48, "formation_energy_with_spin_orbit_eV_per_atom": -0.573, "band_gap_with_spin_orbit_eV": 0.48, "magnetic_order": "none"}, "measured": ["Measured at 293 K: a = 5.434 Å and c = 10.850 Å (Choubrac et al., Inorganic Chemistry, 2012; COD 4328658). The relaxed volume is 2.2% smaller. In the measured cell, the relaxed fractional coordinates put every atom within 0.05 Å of its measured place."], "notes_on_the_results": {"notes": ["Relaxed Cu₂ZnSnS₄: space group I-4, 8 atoms in the primitive cell, 19.57 Å³ per atom, 4.66 g/cm³", "Neighbours: Cu1 has 4 S at 2.29 Å [CuS₄ tetrahedron]. Cu2 has 4 S at 2.29 Å [CuS₄ tetrahedron, angles 105 to 112°]. Zn has 4 S at 2.33 Å [ZnS₄ tetrahedron]. Sn has 4 S at 2.43 Å [SnS₄ tetrahedron]. S has 2 Cu at 2.29 Å, 1 Zn at 2.33 Å and 1 Sn at 2.43 Å. The shortest Cu–Cu distance is 3.81 Å, Cu–Zn 3.81 Å, Cu–Sn 3.81 Å and Zn–Sn 3.81 Å.", "Formation energy: −0.575 eV per atom, from fcc Cu (space group Fm-3m), hcp Zn (space group P6_3/mmc), grey Sn (space group Fd-3m) and orthorhombic S₈ (space group Fddd).", "Magnetism: no moments survive from a start with parallel spins.", "Band gap (r²SCAN+rVV10): 0.48 eV, direct, at Γ.", "Band gap in r²SCAN+rVV10, with spin–orbit coupling: 0.48 eV, against 0.48 eV without it. With it the gap is direct, or nearly so.", "In r²SCAN+rVV10 the coupling raises the formation energy by 0.002 eV per atom, to −0.573."]}, "run_times": {"this_calculation": ["r²SCAN+rVV10 single point, 4 runs (8 atoms): from 5 s (75 k-points) to 15 s (75 k-points, spin-polarised) on 4 vCPUs (AMD EPYC), summing to 48 s.", "r²SCAN+rVV10 relaxation (8 atoms, 128 k-points, 5 steps): 9 s on 16 vCPUs (AMD EPYC).", "r²SCAN+rVV10 single point with band energies (8 atoms, 128 k-points, bands at 126 k-points): 6 s on 16 vCPUs (AMD EPYC).", "r²SCAN+rVV10 single point with band energies (8 atoms, 128 k-points, bands at 3 k-points): 6 s on 4 vCPUs (AMD EPYC).", "r²SCAN+rVV10+SOC single point with band energies (8 atoms, 75 k-points, bands at 8 k-points): 14 s on 16 vCPUs (Intel Xeon).", "Together these used 11 vCPU-minutes."]}}